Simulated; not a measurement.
{"formula": "LiEuYS3", "space_group": "C2/m", "property": "magnetic ground state among collinear orders", "method": {"name": "r²SCAN", "program": "dft", "known_error": "On compounds whose moments are Eu's in our tests, it told rightly whether a magnet has a net moment or is an antiferromagnet in 40 of 65, gave a net moment to 25 of the 51 antiferromagnets, and gave moments to all 6 that have no magnetic order. Its competing phases and elements may have used any of our builds. Put on one zero, their energies agreed within 0.13 meV per atom in nine of ten, but about one magnetic run in fifty ended in another state."}, "notes": ["The moments are spins alone, and a site's is that within a sphere whose radius is about 0.4 of its atom's shortest bond.", "A label such as S1 counts that element's sites, in the structure's order.", "r²SCAN can make the volume of a compound of divalent Eu 5% too small.", "r²SCAN can choose the wrong magnetic order in a metal."], "caution": "Some of these results are doubtful; see the notes after them.", "structure": {"cell": {"a": 16.846, "b": 3.919, "c": 8.195, "beta": 104.25}, "sites": [["Li", "4i", 0.0001, 0, 0.6987], ["Eu", "4i", 0.3658, 0, 0.934], ["Y", "4i", 0.3338, 0, 0.4095], ["S", "2a", 0, 0, 0], ["S", "2d", 0, 0.5, 0.5], ["S", "4i", 0.1667, 0, 0.3547], ["S", "4i", 0.1756, 0, 0.8225]], "relaxed_in": "r²SCAN", "starting_structure": "a calculated one from the Open Quantum Materials Database"}, "values": {"magnetic_order": "antiferromagnetic", "kind_of_order_is_decided_in_this_method": false, "net_moment_μB_per_formula_unit": 0.0, "site_moments_μB": {"Eu": [6.78, -6.78], "S1": [0.05, -0.05]}, "list_of_orders": [{"order": "the ground state's order (spins opposed in none of the Eu–Eu pairs at 4.38 Å, none at 4.72 Å, none at 5.88 Å and all at 7.48 Å)", "energy_meV_per_magnetic_atom": -2.1}, {"order": "spins opposed in none of the Eu–Eu pairs at 4.38 Å, all at 4.72 Å, none at 5.88 Å and all at 7.48 Å", "energy_meV_per_magnetic_atom": -1.5}, {"order": "spins opposed in none of the Eu–Eu pairs at 4.38 Å, all at 4.72 Å, none at 5.88 Å and none at 7.48 Å", "energy_meV_per_magnetic_atom": -1.1}, {"order": "spins opposed in all of the Eu–Eu pairs at 4.38 Å, none at 4.72 Å, all at 5.88 Å and all at 7.48 Å", "energy_meV_per_magnetic_atom": -0.3}, {"order": "parallel spins", "energy_meV_per_magnetic_atom": 0}]}, "ground_state": {"method": "r²SCAN", "program": "dft", "energy_above_hull_meV_per_atom": 4}, "notes_on_the_results": {"notes": ["By their coarse meshes of k-points, the list's energies can be several meV off.", "The magnetic order is undecided, since the lowest states are too close to rank with confidence. One of them has a net moment of 7.0 μB per formula unit, and the values are for another. Spins are parallel out to 7.28 Å, and opposed in all of the Eu–Eu pairs at 7.48 Å and in none at 7.84 Å. The spins form (001) layers 1.1 to 6.9 Å apart, two up and two down. The pairs that S bridges at over 140° are Eu–S–Eu at 5.88 Å (180°), all parallel.", "This is the lowest state found from ten collinear starts. The list's distances and energies, per Eu, are from rougher runs with fewer k-points, on the structure relaxed from parallel spins. With the full k-points, and relaxed only where that promised a gain, this state lies 2.0 meV per Eu below parallel spins. Relaxing this order promised next to no gain, so its structure is the one to which the parallel start relaxed. The list leaves out further states, from +0.1 up.", "r²SCAN puts europium's filled 4f states too high, which often closes a gap. In that functional the crystal's electrons nearly fill whole bands, so the real one may well be a semiconductor."]}}